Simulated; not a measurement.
{"formula": "BaAg2As2", "space_group": "I4/mmm", "property": "plasma frequency and Fermi velocity", "method": {"name": "r²SCAN", "program": "The DFT code and BoltzTraP2 26.3.1", "known_error": "In our tests on 28 metals, its plasma frequencies missed the measured ones by 13% in the median and were mostly too high, most of all in the magnets Fe and FeSn, at 1.7 and 2.6 times the measured."}, "notes": ["BoltzTraP2 interpolated the bands from 399 irreducible k-points. The sums over the Fermi surface are at 300 K, without spin–orbit coupling. The plasma frequency is Drude's, unscreened. All electrons are taken to have one mean free path λ, which isn't calculated. Correlations that make electrons heavier are left out."], "structure": {"cell": {"a": 4.573, "c": 11.256}, "sites": [["Ba", "2a", 0, 0, 0], ["Ag", "4d", 0, 0.5, 0.25], ["As", "4e", 0, 0, 0.3844]], "relaxed_in": "r²SCAN", "starting_structure": "a measured one from the Crystallography Open Database"}, "values": {"plasma_frequency_eV": 2.5, "rms_fermi_velocity_1e5_m_per_s": 4.25, "resistivity_times_mean_free_path_1e-16_ohm_m2": 38.1, "lowest_plasma_frequency_eV": 2.3, "highest_plasma_frequency_eV": 2.84, "resistivity_times_mean_free_path_along_best_axis_1e-16_ohm_m2": 26.3, "resistivity_times_mean_free_path_along_worst_axis_1e-16_ohm_m2": 49.2}, "ground_state": {"method": "r²SCAN", "program": "dft", "energy_above_hull_meV_per_atom": 17, "magnetic_order": "none"}, "notes_on_the_results": {"notes": ["The plasma frequency is 2.30 eV in the ab plane and 2.84 along c, with a root mean square of 2.50.", "The resistivity times λ is 49.2 × 10⁻¹⁶ Ω m² in the ab plane and 26.3 along c, with a harmonic mean of 38.1."]}, "run_times": {"this_property": ["r²SCAN single point with band energies, 4 runs (5 atoms, 400 k-points): from 8 s (bands at 66 k-points) to 16 s (bands at 320 k-points) on 4 vCPUs (AMD EPYC), summing to 46 s.", "r²SCAN single point with band energies (5 atoms, 400 k-points, bands at 399 k-points): 6 s on 16 vCPUs (AMD EPYC).", "BoltzTraP2, band interpolation and Boltzmann transport, 3 runs (5 atoms, 4 bands): from 4 s (399 irreducible k-points) to 6 s (66 irreducible k-points) on 4 vCPUs (AMD EPYC), summing to 15 s.", "Together these used 5.7 vCPU-minutes."]}}